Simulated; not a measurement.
{"formula": "Sr2MnHfSe5", "space_group": "Cmc2_1", "property": "band gap", "method": {"name": "HSE06, without phonons or spin–orbit coupling, but for the values that name the coupling", "program": "dft", "known_error": "In our tests on eight chalcogenides of divalent manganese, HSE06 missed the measured gap by 0.3 eV on average, and was about 1 eV too narrow in the one oxide."}, "notes": ["Whether the gap is direct is judged in the zone of the magnetic cell, which is twice as large as the crystal's primitive cell and folds its bands.", "That is with the moments along c, and is only an estimate, since a magnet's band edges may be other states in the two methods.", "The remaining notes are on the crystal's structure and ground state.", "r²SCAN+rVV10 can choose the wrong magnetic order, or give one to a crystal that really has none."], "structure": {"cell": {"a": 4.048, "b": 17.795, "c": 12.902}, "sites": [["Sr", "4a", 0, 0.1047, 0], ["Sr", "4a", 0, 0.1262, 0.364], ["Mn", "4a", 0, 0.4401, 0.2342], ["Hf", "4a", 0, 0.211, 0.6542], ["Se", "4a", 0, 0.0618, 0.6225], ["Se", "4a", 0, 0.2808, 0.0139], ["Se", "4a", 0, 0.3016, 0.297], ["Se", "4a", 0, 0.3574, 0.6757], ["Se", "4a", 0, 0.5015, 0.4028]], "relaxed_in": "r²SCAN+rVV10", "starting_structure": "a calculated one from the Alexandria database"}, "values": {"band_gap_eV": 1.42, "gap_type": "indirect", "least_direct_gap_eV": 1.5, "band_gap_with_spin_orbit_eV": 1.36}, "ground_state": {"method": "r²SCAN+rVV10", "program": "dft", "energy_above_hull_meV_per_atom": 29, "band_gap_eV": 0.92, "band_gap_with_spin_orbit_eV": 0.86, "magnetic_order": "antiferromagnetic"}, "notes_on_the_results": {"notes": ["The gap with spin–orbit coupling is HSE06's, less the 0.06 eV that the coupling takes from the gap in r²SCAN+rVV10 on this structure."]}, "run_times": {"this_property": ["HSE06 single point with band energies (36 atoms, 4 k-points, bands at 4 k-points, spin-polarised): 52 s on 32 vCPUs (AMD EPYC).", "PBEsol+U single point (36 atoms, 4 k-points, spin-polarised): 31 s on 4 vCPUs (AMD EPYC).", "HSE06 single point (36 atoms, 4 k-points, spin-polarised): 52 s on 32 vCPUs (AMD EPYC).", "Together these used 58 vCPU-minutes."]}}